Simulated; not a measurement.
{"formula": "BaSr2Ca2F10", "space_group": "I4/mmm", "property": "effective masses", "method": {"name": "r²SCAN without spin–orbit coupling or phonons, as the bare bands' conductivity masses, averaged over each edge's carriers at 300 K", "program": "The DFT code and BoltzTraP2 26.3.1", "known_error": "We have no test on bands as narrow as its holes', whose masses depend strongly on the functional, and whose real carriers often hop as small polarons, while in our tests the electrons' masses of 12 semiconductors were 8% off HSE06's."}, "notes": ["A carrier's mass is the harmonic mean over directions.", "The distance to the next band is the least at one k-point, among the states within 0.1 eV of the edge.", "Coordinates of k are in the reciprocal axes of the conventional cell.", "The remaining notes are on the crystal's structure and ground state.", "The gap of a halide in r²SCAN is typically 25 to 35% too narrow, by our tests."], "structure": {"cell": {"a": 4.029, "c": 29.048}, "sites": [["Ba", "2a", 0, 0, 0], ["Sr", "4e", 0, 0, 0.3918], ["Ca", "4e", 0, 0, 0.2044], ["F", "4d", 0, 0.5, 0.25], ["F", "8g", 0, 0.5, 0.0576], ["F", "8g", 0, 0.5, 0.1585]], "relaxed_in": "r²SCAN", "starting_structure": "a calculated one, made by putting other elements into a structure from the Materials Project or the Crystallography Open Database and relaxing it with the learned potential PET-OMat"}, "values": {"electron_mass_mₑ": 0.98, "electron_masses_by_direction_mₑ": {"in the ab plane": 0.69, "along c": 5.9}, "electron_density_of_states_mass_mₑ": 1.2, "effective_density_of_conduction_states_at_300_K_per_cm3": 3.3e+19, "conduction_bottom_at": "Γ", "distance_to_the_next_conduction_band_eV": 0.69, "hole_mass_mₑ": 13, "hole_masses_by_direction_mₑ": {"in the ab plane": 15, "along c": 10}, "hole_density_of_states_mass_mₑ": 14, "effective_density_of_valence_states_at_300_K_per_cm3": 1.3e+21, "valence_top_at": "zone-boundary point k = (0, 0, 1)", "distance_to_the_next_valence_band_eV": 0.0}, "ground_state": {"method": "r²SCAN", "program": "dft", "energy_above_hull_meV_per_atom": 32, "magnetic_order": "none"}, "run_times": {"this_property": ["r²SCAN single point with band energies (15 atoms, 49 k-points, bands at 30 k-points): 17 s on 4 vCPUs (AMD EPYC).", "r²SCAN single point with band energies, 4 runs (15 atoms, 49 k-points): from 14 s (bands at 157 k-points) to 41 s (bands at 320 k-points) on 16 vCPUs (AMD EPYC), summing to 1.8 min.", "BoltzTraP2, band interpolation and Boltzmann transport (15 atoms, 15 bands, 358 irreducible k-points): 6 s on 4 vCPUs (Intel Xeon).", "Together these used 30 vCPU-minutes."]}}